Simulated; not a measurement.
{"fragment": "CH3NCH2", "formula": "C2H5N", "face": "Mo(110)", "about": "Part of a network of reactions for the thermal atomic layer deposition of Mo on itself. The slab was cut from the crystal at rev-vdW-DF2's lattice (a = 3.149 Å), and is 6.7 Å thick, with its lowest 50% of atoms held. In rev-vdW-DF2's tests of this slab with Cl, CO and an adatom, a finer k-mesh than the energies' moved an energy of adsorption by up to 0.03 eV (1.5%), a wider cell (where the site was the same) by 0.02 eV (0.8%), and more held layers by 0.02 eV (0.9%), where the percentages are of those energies' mean size. ", "method": "Plane-wave PAW DFT. rev-vdW-DF2 made the structures and vibrations, from starts that learned potentials proposed, and r²SCAN+rVV10, optB88-vdW and RPBE are single points on those structures. optB88-vdW is close kin to rev-vdW-DF2, so their agreement shows little, and RPBE has no dispersion, so it binds large fragments too weakly. A star marks what is adsorbed. Each fragment is alone in its cell on a clean face, where a film that grows is crowded and rough. Energies are electronic, with no zero-point energy unless they say so. The slab is Mo64, with its lowest 32 atoms held, in a cell of 1.12 nm² by 22.5 Å, with a dipole correction. Its k-mesh is 2×2 shifted for structures and 3×3 for energies, which are extrapolated from a Gaussian smearing of 0.2 eV. Each energy had a search for lower electronic states. rev-vdW-DF2's also tested for a magnet, and the other methods have spin only where it found one. Free molecules and solids were relaxed in rev-vdW-DF2 too, in cells and meshes of their own, and each method has one cutoff for them and the slab. Atoms count as bonded within 1.22 times the sum of their covalent radii plus 0.1 Å, and hollows of different stacking aren't told apart. Wavenumbers are with the slab held still, so by the reduced mass the stretch of a bond to one of its atoms is too low, by up to about half where that atom is much the lighter.", "search": "The learned potential PET-MAD relaxed 48 starts, which were made by docking it at random sites. It then tried 32 changes to the lowest. Another learned potential relaxed 96 more starts. DFT relaxed 3 of the proposed structures.", "known_errors": ["Against 9 binding energies of H, O and small molecules on Ru, Rh and Ir, derived from measurements, the mean absolute error was 0.33 eV (29% of the mean size) in rev-vdW-DF2, 0.49 (43%) in r²SCAN+rVV10, 0.33 (29%) in optB88-vdW and 0.29 (25%) in RPBE. In rev-vdW-DF2, all of them were too strong. RPBE's error is mostly that of NH₃ and two alkanes, which it binds too weakly or not at all. In rev-vdW-DF2, 7 differences between them of over 0.2 eV (0.61 on average) were 25% off, and 100% had the right sign. So rev-vdW-DF2 missed our pass mark (0.2 eV and 25%, with differences under 50% off and 85% right in sign). Trends between faces are barely tested. No measured case had a halogen, a precursor or a large ligand, or was on Mo or a compound.", "A random 75 early fragments were searched again, about three times as hard and from another seed. In rev-vdW-DF2 that found a state over 0.1 eV lower (3% of a mean formation energy) in 6 of them, by at most 0.8 eV. The larger ones among them had had about 50 to 65 starts on PET-MAD, where later ones have 112."], "adsorption_energy_eV": {"reaction": "CH3NCH2(g) → CH3NCH2*", "rev-vdW-DF2": -2.67, "r²SCAN+rVV10": -2.92, "optB88-vdW": -2.59, "RPBE": -1.6, "range": "1.32 eV, 54% of their mean size (0.33 eV without RPBE)", "signs": "agree"}, "formation_energy_eV": {"reaction": "2 CH4(g) + NH3(g) → CH3NCH2* + 3 H2(g)", "rev-vdW-DF2": 0.44, "r²SCAN+rVV10": 0.57, "optB88-vdW": 0.46, "RPBE": 1.71, "range": "1.27 eV, 160% of their mean size (0.13 eV without RPBE)", "signs": "agree"}, "desorption": {"about": "Whole, by detailed balance with an ideal gas, assuming that every collision sticks with no barrier, on 15 sites a nm². It may react sooner. The adsorbate's atoms vibrate harmonically on a rigid slab, with imaginary modes and those under 50 cm⁻¹ raised to that, which understates the entropy of what is loosely bound.", "°C": [200, 300, 400], "rev-vdW-DF2_zero_point_change_on_adsorbing_eV": -0.0, "free_energy_of_adsorption_at_10_Pa_eV": {"rev-vdW-DF2": [-1.35, -1.08, -0.81], "r²SCAN+rVV10": [-1.61, -1.34, -1.07], "optB88-vdW": [-1.28, -1.0, -0.73], "RPBE": [-0.29, -0.02, 0.25]}, "log10_rate_constant_per_s": {"rev-vdW-DF2": [-10.3, -5.4, -2.0], "r²SCAN+rVV10": [-13.1, -7.7, -4.0], "optB88-vdW": [-9.5, -4.8, -1.5], "RPBE": [1.0, 3.9, 5.9], "range": [14.1, 11.6, 9.9], "range_without_RPBE": [3.6, 2.9, 2.5]}}, "in_rev-vdW-DF2": {"bonded": "C to 3 Mo; H to 1 Mo; N to 2 Mo", "bonds_to_the_slab_Å": {"C1–Mo(s)": [2.29, 2.48, 2.51], "H2–Mo(s)": [2.04], "N4–Mo(s)": [2.11, 2.22]}, "own_bonds_Å": {"C1–H2": 1.16, "C1–H3": 1.11, "C1–N4": 1.45, "N4–C5": 1.47, "C5–H6": 1.1, "C5–H7": 1.1, "C5–H8": 1.1}, "bader_charge_e": -0.87, "bader_charges_e": {"C1": -0.13, "H2": -0.03, "H3": 0.05, "N4": -1.11, "C5": 0.32, "H6": 0.01, "H7": 0.01, "H8": 0.01}, "work_function_eV": {"clean": 4.84, "with_it": 4.31}, "d_band_centre_of_the_bonded_atoms_when_clean_eV": -0.21, "largest_move_of_a_slab_atom_Å": 0.11, "wavenumbers_cm-1": "111 139 207 242 260 354 402 522 571 853 1009 1065 1092 1104 1173 1381 1394 1420 1433 2305 2900 2906 2961 2995", "poses_and_their_eV_above_it_on_the_structures_mesh": [["C to 3 Mo; H to 1 Mo; N to 2 Mo", 0.0], ["C to 2 Mo; H to 1 Mo; N to 2 Mo", 0.21]], "structure_Å": "C1 0.00 0.00 1.74; H2 -0.85 -0.75 2.01; H3 0.74 -0.17 2.54; N4 -0.51 1.36 1.71; C5 -0.57 2.05 3.00; H6 0.42 2.02 3.49; H7 -1.32 1.58 3.66; H8 -0.85 3.10 2.84; Mo(s) 0.74 1.69 0.05; Mo(s) 1.60 -0.87 0.05; Mo(s) -1.13 -0.96 0.00; Mo(s) -2.01 1.71 0.11"}, "run_times": ["a search for a fragment's poses with the learned potential PET-MAD (72 atoms): 94 s on 16 vCPUs (AMD EPYC).", "relaxations with a learned potential, and not DFT (72 atoms): 15 s on one shared H100.", "rev-vdW-DF2 relaxation of a slab, 4 runs (64 to 72 atoms): 29 to 127 s each on 16 vCPUs (AMD EPYC).", "rev-vdW-DF2 single point on a slab, with a search for lower electronic states, 3 runs (64 to 72 atoms): 19 to 242 s each on 16 vCPUs (AMD EPYC).", "r²SCAN+rVV10 single point on a slab, with a search for lower electronic states, 2 runs (64 to 72 atoms): 123 to 137 s each on 16 vCPUs (AMD EPYC).", "optB88-vdW single point on a slab, with a search for lower electronic states, 2 runs (64 to 72 atoms): 37 to 50 s each on 16 vCPUs (AMD EPYC).", "RPBE single point on a slab, with a search for lower electronic states, 2 runs (64 to 72 atoms): 32 to 34 s each on 16 vCPUs (AMD EPYC).", "rev-vdW-DF2 force constants of an adsorbate by finite differences in the DFT code, 2 runs (72 atoms): 270 to 281 s each on 16 vCPUs (AMD EPYC)."]}